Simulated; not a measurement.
{"formula": "Hg2BeTe3", "space_group": "Cmc2_1", "property": "large polarons", "method": {"name": "r²SCAN+rVV10, by Fröhlich's model and Feynman's solution of it, from the band masses, the Born charges and the vibrations at Γ, with the response to a field in r²SCAN", "program": "dft", "known_error": "In our tests on six simple semiconductors and halides, the electrons' coupling lay within 20% of the value that follows from measurements in five (listed by Devreese, arXiv:cond-mat/0004497) and was half of it in CuCl (whose measured phonon we took from memory), and holes, edges of d or f bands and compounds of Pb, Bi or Po weren't tested."}, "notes": ["Spin–orbit coupling is left out. Where an edge is made of the levels of Hg or Te, other than s levels, it can change that carrier's mass severalfold, and the other values change with the mass.", "Masses are in electron masses, at the polar phonons' energy from each band edge, and α is the Fröhlich coupling. The model leaves out short-range forces, which can trap a carrier whatever its α.", "The remaining notes are on the crystal's structure and ground state.", "Without spin–orbit coupling, a narrow gap in r²SCAN+rVV10 of a compound of Sb, Te, Hg or Tl can be too wide as well as too narrow.", "With spin–orbit coupling a gap in r²SCAN+rVV10 is usually too narrow, so it needn't be nearer the real one than the gap without."], "caution": "Some of these results are doubtful; see the notes after them.", "structure": {"cell": {"a": 13.102, "b": 7.596, "c": 7.195}, "sites": [["Hg", "8b", 0.1584, 0.1696, 0], ["Be", "4a", 0, 0.3459, 0.494], ["Te", "4a", 0, 0.3686, 0.8377], ["Te", "8b", 0.1506, 0.1866, 0.391]], "relaxed_in": "r²SCAN+rVV10", "starting_structure": "a calculated one from the Open Quantum Materials Database"}, "values": {"electron_frohlich_coupling": null, "electron_polaron_binding_meV": null, "electron_polaron_mass_m_e": null, "hole_frohlich_coupling": null, "hole_polaron_binding_meV": null, "hole_polaron_mass_m_e": null, "mean_longitudinal_polar_phonon_meV": null}, "ground_state": {"method": "r²SCAN+rVV10", "program": "dft", "energy_above_hull_meV_per_atom": 13, "magnetic_order": "none"}, "notes_on_the_results": {"notes": ["A polar vibration is so soft that the coupling depends on small errors in the forces. The lowest polar one lies at 21 cm⁻¹, and its kinetic energy is 75% Hg and 25% Te. Adding (2.5 meV)² to the square of each vibration's energy changes the coupling by more than our limit of 8%.", "ε∞ is 10.25 and ε₀ is 15.9, and 1/ε∞ − 1/ε₀, as a mean over directions, is 0.0346. The longitudinal polar modes that screen most lie between 6 and 53 meV. One mean stands for them only roughly. Of all this, only ε∞ counts as a value.", "Electrons, at Γ: the conductivity mass is 0.076, and α uses ⟨√m⟩² = 0.076. Summed over the polar modes, α is 0.31, and with a mean phonon of 14 meV the length √(ħ/2mω) is 59.1 Å. The polaron is bound by 4.4 meV, and its mass is 0.080. None of these numbers for the electrons counts as a value, since they rest on that soft vibration.", "Holes, at Γ: the conductivity mass is 0.22, and α uses ⟨√m⟩² = 0.31. Summed over the polar modes, α is 0.64, and with a mean phonon of 14 meV the length √(ħ/2mω) is 29.2 Å. The polaron is bound by 9.1 meV, and its mass is 0.26. With the band's anisotropy, the coupling is taken to add to the polaron's mass as α = 1.05 would in a round band. By direction and band, the masses run from about 0.069 to 0.88 or more, so one mass stands for them only roughly. None of these numbers for the holes counts as a value, since they rest on that soft vibration.", "With so narrow a calculated gap, ε∞ and a light band's mass can be far off, and the polarons' values with them."]}, "run_times": {"this_property": ["r²SCAN+rVV10 finite-difference Γ-point phonons with their ground state (12 atoms, 72 k-points): 3.3 min on 16 vCPUs (AMD EPYC).", "r²SCAN DFPT permittivity and Born charges with their ground state (12 atoms, 72 k-points, further k-points of its own for the field's response): 99 s on 16 vCPUs (AMD EPYC).", "r²SCAN+rVV10 single point with band energies (12 atoms, 72 k-points, bands at 56 k-points): 20 s on 16 vCPUs (AMD EPYC).", "Together these used 85 vCPU-minutes."]}}